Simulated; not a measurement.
{"material": "amorphous SiO₂/largely crystalline HfO₂ with an oxide layer of 75% Dy and 25% Ba", "family": "dipole layers between amorphous silica and largely crystalline hafnia", "design": {"dopant": "Dy", "codopant": "Ba", "share": 25}, "added_cations_1e14_per_cm2": {"Ba": 1.81, "Dy": 5.44}, "method": "Learned potentials made this structure. NEP89 quenched the two films, and PET-MAD relaxed them, and then, with every mass set to 25 u, melted the middle of the stack at 5000 K, held it at 3200 K for 4.5 ps, cooled it to 1400 K in 9 ps and then to 100 K, and relaxed it. r²SCAN in our DFT code at 500 eV (PAW, Γ point, dipole correction) then relaxed it for up to 12 steps, towards 0.12 eV/Å. Atoms tagged 0 stayed where the potentials put them, and those tagged 2 moved as one body. The undoped stacks' and crystalline oxides' values were calculated beforehand in our DFT code, with the same PAW files. A threshold shift is the vacuum step of a blank, which is the same stack with a layer of HfO₂, less this stack's. The learned potential is poor for open 4f shells, so it melted Y in place of Dy, and only the DFT relaxation tells the two apart. There Dy is trivalent, with its 4f electrons held in the core, so their levels are left out of the gap.", "check_against_measurements": "This method missed its check: for six elements, differences between mean shifts were 0.32 V off, where 0.25 was allowed and predicting no change gives 0.44. That supports a large change's direction, and not its size. The other quantities are unchecked. No measured shift was compared for Ba. Measured with Dy alone, in other stacks: about −0.25 V from a 1 nm cap, of which an unknown share reached the interface (Van Elshocht et al., Journal of Vacuum Science and Technology B 27, 209, 2009).", "limits": "There is no silicon channel, gate metal or fixed charge, and the layer was put at the interface by hand. The potentials have no explicit long-range electrostatics. PET-MAD's energies favour large dipoles more than r²SCAN's do, so it probably exaggerates differences between layers. The slab's free faces can set its gap. The melt's height is fixed by an assumed volume for each oxide, which the added thickness mostly repeats.", "note": "This is one small glass. Its step scatters from glass to glass by 0.6 to 1.2 V, depending on the layer, so only the mean of many is a prediction. A state's shares are as our DFT code divides it among the atoms, and another division would give other shares.", "caution": "Some of these results are doubtful; see the notes after them.", "zero_of_the_shifts": "The blank only adds HfO₂ to HfO₂, which should shift nothing, yet its vacuum step lies 0.26 ± 0.05 V from that of the stack with no layer, for an unknown cause. So the zero of these shifts is unsure by about that much, and those from the blank were mostly more negative than the measured ones.", "threshold_shift_of_all_cells_V": {"mean": -0.667, "standard_error": 0.075, "cells": 128, "mean_from_the_stack_with_no_layer": -0.402}, "r2SCAN": {"vacuum_step_hafnia_less_silica_eV": -1.13, "slab_gap_eV": 4.12, "highest_filled_state_shares": {"Si": 0.03, "O": 0.95, "Hf": 0.0, "Dy": 0.01, "Ba": 0.0}, "lowest_empty_state_shares": {"Si": 0.0, "O": 0.39, "Hf": 0.61, "Dy": 0.0, "Ba": 0.0}, "threshold_shift_V": -0.111, "largest_force_left_eV_per_angstrom": 0.217, "dopants": {"Ba": {"effective_coordination_number": 6.28, "oxygen_bond_angstrom": 2.74, "share_of_its_oxygens_on_Si": 0.69, "share_of_its_oxygens_on_Hf": 0.23}, "Dy": {"effective_coordination_number": 5.21, "oxygen_bond_angstrom": 2.238, "share_of_its_oxygens_on_Si": 0.4, "share_of_its_oxygens_on_Hf": 0.56}}, "Si_O_Si_bridges": 42, "oxygens_on_one_Si": 12, "O_O_bonds": 0}, "structure_from_the_learned_potentials": {"cell_angstrom": [10.5, 10.5, 29.0], "elements": "Si Si O O O O Si Si O Si Si Si O O Si O O O O O Si Si Si O Si Si O O Si Si O Si O O O O O Si Si O O O O O O O O O O O Si O Si O O O Si O O O Si O O O O O O O O Si Si O O O O O Hf Hf Hf O O O Hf O O O O O Hf O Hf O Hf O O O O Hf O O Hf O Hf Hf Hf O O Hf Hf O Hf O O O O O Hf O O O O O Hf Hf Hf O Hf O Hf O O O O O O Hf O O O O O Hf O Hf O Dy Ba Dy Ba O Dy O O O O O O O O Dy Dy O Dy", "tags": "1110111010001000001010101001111100010000111001100100101001011110011001011121111112121222212121211222122211121122221211122121211222111122222211211111111111111111111", "positions_angstrom": [[1.926, 1.655, 11.164], [8.164, 1.069, 9.029], [1.692, 5.651, 9.347], [2.651, 1.291, 7.057], [2.028, 3.216, 10.659], [8.527, 1.858, 12.468], [6.558, 8.036, 11.662], [8.625, 1.405, 5.947], [5.781, 9.398, 12.003], [2.862, 2.906, 6.987], [1.826, 6.92, 8.34], [10.411, 3.842, 5.898], [3.546, 7.504, 18.504], [6.499, 3.457, 7.22], [7.624, 4.631, 7.265], [4.256, 3.054, 6.066], [7.015, 5.874, 6.441], [8.949, 10.359, 5.525], [10.157, 10.188, 14.989], [7.37, 8.236, 5.399], [9.585, 0.87, 11.739], [3.783, 0.12, 7.094], [2.652, 4.409, 9.748], [3.461, 9.398, 6.063], [10.478, 9.352, 13.646], [7.291, 8.768, 8.605], [8.755, 1.414, 7.59], [8.69, 4.131, 11.273], [6.493, 3.866, 14.892], [7.539, 3.992, 10.139], [0.518, 1.574, 11.946], [8.246, 7.554, 14.417], [2.096, 7.242, 5.194], [6.136, 8.044, 7.715], [7.091, 1.838, 5.461], [4.271, 4.728, 12.879], [9.135, 4.276, 6.81], [0.604, 6.722, 5.681], [6.324, 7.329, 6.251], [3.176, 3.6, 8.446], [5.636, 5.175, 15.261], [3.166, 1.295, 12.142], [7.404, 2.392, 9.631], [7.843, 4.937, 8.828], [9.776, 2.42, 5.315], [7.309, 8.16, 10.141], [1.596, 8.4, 9.023], [1.421, 3.504, 6.48], [3.222, 7.095, 7.517], [2.781, 2.335, 16.55], [3.409, 7.758, 6.039], [8.639, 8.682, 7.646], [8.628, 3.481, 12.806], [4.869, 7.239, 5.53], [3.332, 9.071, 10.935], [10.0, 7.893, 5.416], [8.78, 8.806, 5.998], [1.868, 0.545, 9.94], [7.026, 10.352, 8.853], [6.109, 4.182, 10.865], [4.988, 5.22, 11.544], [8.368, 6.085, 15.113], [5.604, 6.715, 11.572], [5.224, 0.85, 6.87], [3.758, 9.966, 8.555], [5.326, 2.703, 14.955], [7.498, 7.654, 12.972], [0.204, 5.249, 5.061], [0.657, 6.54, 7.298], [2.572, 9.563, 9.658], [5.748, 2.313, 6.348], [9.231, 0.66, 10.153], [4.122, 10.454, 18.023], [6.302, 2.321, 20.346], [7.97, 2.448, 23.934], [1.038, 7.665, 18.326], [8.201, 2.507, 17.73], [2.169, 5.945, 17.863], [5.046, 7.872, 19.812], [3.547, 4.578, 18.752], [4.48, 9.951, 14.905], [2.72, 5.953, 23.928], [10.158, 7.702, 19.828], [10.412, 2.451, 23.877], [1.408, 0.848, 18.507], [7.972, 5.947, 23.929], [2.713, 9.452, 23.931], [10.365, 7.704, 21.92], [9.116, 7.7, 23.507], [7.668, 3.473, 15.933], [6.53, 9.448, 22.407], [6.577, 1.042, 17.841], [9.117, 0.697, 23.509], [8.867, 5.973, 20.154], [7.643, 4.195, 22.117], [9.107, 2.504, 19.573], [3.126, 5.842, 16.178], [3.864, 0.699, 23.507], [5.116, 0.698, 21.922], [7.645, 0.696, 22.121], [2.36, 2.739, 18.575], [5.116, 7.697, 21.92], [3.864, 7.701, 23.504], [3.866, 4.2, 23.508], [10.238, 0.712, 19.739], [6.327, 7.591, 18.206], [9.096, 9.503, 19.852], [1.28, 5.953, 22.401], [9.611, 4.601, 15.768], [0.972, 5.957, 20.268], [6.53, 5.947, 22.406], [7.644, 7.699, 22.119], [5.116, 4.198, 21.924], [10.367, 0.699, 21.921], [1.068, 9.426, 20.235], [10.413, 5.952, 23.874], [7.577, 5.955, 18.638], [3.841, 9.484, 20.226], [1.058, 2.599, 20.281], [2.394, 7.704, 22.113], [2.395, 0.702, 22.115], [0.52, 5.938, 16.282], [6.529, 2.445, 22.407], [5.201, 3.967, 19.794], [1.277, 9.453, 22.402], [6.393, 9.463, 20.099], [5.144, 0.614, 19.728], [10.408, 9.453, 23.876], [1.28, 2.452, 22.404], [2.719, 2.452, 23.933], [6.034, 5.948, 20.215], [9.791, 3.912, 13.826], [9.006, 4.638, 17.928], [1.674, 9.454, 16.71], [5.155, 9.448, 23.874], [9.117, 4.197, 23.504], [5.161, 2.448, 23.881], [5.162, 5.952, 23.88], [7.965, 9.448, 23.939], [2.395, 4.201, 22.117], [1.07, 4.242, 18.26], [10.215, 4.313, 19.784], [10.366, 4.198, 21.918], [2.417, 9.354, 18.615], [3.886, 5.183, 10.37], [10.441, 8.05, 16.366], [5.314, 1.029, 10.712], [4.735, 1.018, 16.238], [5.026, 7.605, 15.927], [6.599, 4.12, 18.39], [7.725, 9.468, 18.088], [8.964, 7.55, 18.074], [3.921, 2.254, 19.686], [9.959, 2.722, 16.541], [1.538, 9.205, 13.416], [9.3, 0.582, 17.803], [7.798, 8.54, 15.632], [9.855, 7.867, 14.054], [9.609, 9.901, 12.38], [0.71, 0.949, 16.329], [3.528, 9.734, 12.969], [7.172, 3.869, 13.409], [3.677, 4.229, 14.886]]}, "structure_after_r2SCAN": {"cell_angstrom": [10.5, 10.5, 29.0], "elements": "Si Si O O O O Si Si O Si Si Si O O Si O O O O O Si Si Si O Si Si O O Si Si O Si O O O O O Si Si O O O O O O O O O O O Si O Si O O O Si O O O Si O O O O O O O O Si Si O O O O O Hf Hf Hf O O O Hf O O O O O Hf O Hf O Hf O O O O Hf O O Hf O Hf Hf Hf O O Hf Hf O Hf O O O O O Hf O O O O O Hf Hf Hf O Hf O Hf O O O O O O Hf O O O O O Hf O Hf O Dy Ba Dy Ba O Dy O O O O O O O O Dy Dy O Dy", "tags": "1110111010001000001010101001111100010000111001100100101001011110011001011121111112121222212121211222122211121122221211122121211222111122222211211111111111111111111", "positions_angstrom": [[2.087, 1.598, 11.139], [8.122, 1.058, 9.018], [1.741, 5.649, 9.366], [2.651, 1.291, 7.057], [2.181, 3.179, 10.694], [8.699, 1.798, 12.436], [6.644, 8.033, 11.617], [8.625, 1.405, 5.947], [5.934, 9.422, 11.957], [2.862, 2.906, 6.987], [1.826, 6.92, 8.34], [10.411, 3.842, 5.898], [3.916, 7.33, 18.233], [6.499, 3.457, 7.22], [7.624, 4.631, 7.265], [4.256, 3.054, 6.066], [7.015, 5.874, 6.441], [8.949, 10.359, 5.525], [10.355, 9.998, 14.838], [7.37, 8.236, 5.399], [9.744, 0.818, 11.631], [3.783, 0.12, 7.094], [2.713, 4.406, 9.753], [3.461, 9.398, 6.063], [10.63, 9.216, 13.454], [7.291, 8.768, 8.605], [8.755, 1.414, 7.59], [8.895, 4.041, 11.113], [6.788, 3.704, 14.734], [7.632, 3.969, 10.093], [0.65, 1.55, 11.906], [8.444, 7.424, 14.285], [2.096, 7.242, 5.194], [6.136, 8.044, 7.715], [7.091, 1.838, 5.461], [4.464, 4.578, 12.802], [9.135, 4.276, 6.81], [0.604, 6.722, 5.681], [6.324, 7.329, 6.251], [3.176, 3.6, 8.446], [5.88, 4.905, 15.252], [3.313, 1.192, 12.125], [7.386, 2.379, 9.664], [7.843, 4.937, 8.828], [9.776, 2.42, 5.315], [7.371, 8.092, 10.109], [1.556, 8.408, 8.964], [1.421, 3.504, 6.48], [3.222, 7.095, 7.517], [3.179, 2.187, 16.242], [3.409, 7.758, 6.039], [8.639, 8.682, 7.646], [8.906, 3.448, 12.644], [4.869, 7.239, 5.53], [3.37, 8.742, 10.802], [10.0, 7.893, 5.416], [8.78, 8.806, 5.998], [1.921, 0.427, 10.011], [7.026, 10.352, 8.853], [6.271, 4.283, 10.885], [5.077, 5.25, 11.491], [8.583, 5.958, 15.004], [5.586, 6.772, 11.639], [5.224, 0.85, 6.87], [3.758, 9.966, 8.555], [5.68, 2.493, 14.571], [7.598, 7.561, 12.901], [0.204, 5.249, 5.061], [0.657, 6.54, 7.298], [2.632, 9.472, 9.626], [5.748, 2.313, 6.348], [9.278, 0.686, 10.084], [4.503, 10.264, 17.719], [6.709, 2.147, 20.015], [8.387, 2.268, 23.608], [1.41, 7.512, 18.036], [8.59, 2.296, 17.451], [2.524, 5.786, 17.659], [5.439, 7.704, 19.504], [3.924, 4.4, 18.458], [4.732, 9.844, 14.632], [3.137, 5.773, 23.602], [10.526, 7.53, 19.518], [10.829, 2.271, 23.551], [1.789, 0.68, 18.185], [8.389, 5.767, 23.603], [3.13, 9.272, 23.606], [10.782, 7.524, 21.594], [9.533, 7.52, 23.181], [7.989, 3.214, 15.679], [6.946, 9.268, 22.081], [6.946, 0.859, 17.533], [9.534, 0.517, 23.183], [9.263, 5.798, 19.836], [8.06, 4.015, 21.792], [9.507, 2.327, 19.288], [3.42, 5.742, 15.942], [4.281, 0.52, 23.181], [5.533, 0.518, 21.596], [8.062, 0.516, 21.795], [2.741, 2.563, 18.284], [5.533, 7.518, 21.594], [4.281, 7.521, 23.178], [4.283, 4.02, 23.183], [10.629, 0.524, 19.429], [6.688, 7.413, 17.889], [9.49, 9.319, 19.528], [1.697, 5.773, 22.075], [9.934, 4.475, 15.557], [1.396, 5.77, 19.92], [6.947, 5.767, 22.08], [8.061, 7.52, 21.793], [5.533, 4.019, 21.598], [10.784, 0.52, 21.595], [1.462, 9.265, 19.924], [10.83, 5.772, 23.548], [7.947, 5.791, 18.32], [4.234, 9.318, 19.92], [1.467, 2.42, 19.964], [2.811, 7.524, 21.787], [2.812, 0.523, 21.79], [0.851, 5.776, 16.001], [6.946, 2.266, 22.081], [5.593, 3.791, 19.481], [1.694, 9.273, 22.076], [6.792, 9.285, 19.769], [5.554, 0.442, 19.414], [10.825, 9.273, 23.551], [1.698, 2.272, 22.078], [3.136, 2.272, 23.607], [6.44, 5.776, 19.894], [10.099, 3.885, 13.594], [9.37, 4.448, 17.645], [2.047, 9.284, 16.41], [5.572, 9.268, 23.549], [9.534, 4.017, 23.179], [5.578, 2.268, 23.555], [5.579, 5.772, 23.554], [8.382, 9.269, 23.614], [2.812, 4.022, 21.792], [1.44, 4.049, 17.943], [10.594, 4.131, 19.476], [10.784, 4.018, 21.593], [2.802, 9.182, 18.321], [3.977, 5.183, 10.331], [10.84, 7.887, 16.084], [5.931, 1.607, 11.97], [5.092, 0.85, 15.971], [5.312, 7.473, 15.639], [6.977, 3.951, 18.081], [8.093, 9.275, 17.745], [9.348, 7.37, 17.76], [4.328, 2.077, 19.348], [10.336, 2.574, 16.227], [1.684, 9.058, 13.233], [9.685, 0.422, 17.512], [8.011, 8.442, 15.473], [10.018, 7.72, 13.83], [9.751, 9.831, 12.231], [1.058, 0.78, 16.036], [3.683, 9.559, 12.716], [7.444, 3.861, 13.247], [3.924, 4.042, 14.799]]}, "notes_on_the_results": {"known_limit": "Where our DFT code holds a lanthanide's 4f shell in the core, it uses pslibrary's PAW files with an added f projector. That projector was set by agreement with VASP, so a repeat in VASP isn't wholly independent. "}, "run_times": ["melt and quench of 2 cells with the learned potential PET-MAD, 64 runs (163 atoms): 2,041 to 4,757 s each on 4 vCPUs (AMD EPYC, Intel Xeon).", "r²SCAN relaxation in our DFT code, 128 runs (163 atoms): 119 to 1,450 s each on 16 vCPUs (AMD EPYC, Intel Xeon).", "HSE06 single point in our DFT code, 4 runs (163 atoms): 458 to 1,595 s each on 16 vCPUs (AMD EPYC, Intel Xeon)."]}